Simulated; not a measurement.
{"formula": "SrBr2·H2O", "space_group": "Pnma", "property": "refractive index and optical absorption", "method": {"name": "r²SCAN by independent particles, moved to HSE06's gap, without excitons, local fields, phonons or spin–orbit coupling", "program": "dft", "known_error": "In our tests on 54 crystals with direct gaps over 1.2 eV, it missed the refractive index measured below the gap by 3% on average, while Abbe numbers were about a quarter too high, and absorption near the edge was often only half the measured."}, "notes": ["The remaining notes are on the crystal's structure and ground state.", "The gap in r²SCAN is typically 20 to 30% too narrow, by our tests."], "caution": "Some of these results are doubtful; see the notes after them.", "structure": {"cell": {"a": 11.464, "b": 4.31, "c": 9.227}, "sites": [["Sr", "4c", 0.19, 0.25, 0.1141], ["O", "4c", 0.1745, 0.25, 0.6127], ["H", "4c", 0.1188, 0.25, 0.6922], ["H", "4c", 0.126, 0.25, 0.5264], ["Br", "4c", 0.3847, 0.25, 0.848], ["Br", "4c", 0.3985, 0.25, 0.3848]], "relaxed_in": "r²SCAN", "starting_structure": "a calculated one from the Materials Project"}, "values": {"refractive_index_at_long_wavelengths": 1.78, "electronic_permittivity": 3.17, "refractive_index_at_589_nm": 1.81, "refractive_index_at_589_nm_by_polarisation": {"along a": 1.8, "along b": 1.82, "along c": 1.81}, "birefringence_at_long_wavelengths": 0.017, "birefringence_at_589_nm": 0.018, "abbe_number": 37, "onset_of_direct_absorption_at_1_per_μm_eV": 5.61, "onset_above_band_gap_eV": 0.1, "onset_of_direct_absorption_at_10_per_μm_eV": 6.53, "direct_absorption_at_589_nm_per_μm": 0, "efficiency_of_an_ideal_solar_cell_0.5_μm_thick_by_direct_absorption_percent": 0.0}, "ground_state": {"method": "r²SCAN", "program": "dft", "energy_above_hull_meV_per_atom": 0, "magnetic_order": "none"}, "notes_on_the_results": {"notes": ["Every transition is moved up by 0.49 eV, which makes the least direct gap 5.52 eV, as in HSE06. That is also its band gap.", "The transition across r²SCAN's least direct gap, at Γ, is allowed: its Kane energy 2|p|²/m is 3.27 eV, as a mean over polarisations (9.8 along a, 0.00 along b and 0.00 along c). Another strong transition lies only 0.14 eV higher, and isn't counted.", "Some polarisation reaches 1 per μm at 5.53 eV, and at 5.87 eV all of them do, a spread of 0.34 eV. By axis, it is first reached at 5.53 eV along a, 5.67 eV along b and 5.87 eV along c.", "Up to 13 eV, the mean ε₂, smoothed, has a peak of 7.3 at 7.7 eV.", "Spin–orbit coupling, which is left out, narrows the least direct gap by 0.13 eV, and may move the onsets by as much.", "The onsets share the error of HSE06's gap. In our tests on crystals other than halides to which it gave 4 to 6 eV, HSE06 missed 14 measured band gaps by 0.4 eV on average, nearly always too narrow, and 28 edges of absorption by as much, either way."]}, "run_times": {"this_property": ["HSE06 single point with band energies (24 atoms, 12 k-points, bands at 4 k-points): 23 s on 16 vCPUs (AMD EPYC).", "r²SCAN single point with independent-particle optics, 2 runs (24 atoms, 40 k-points): 27 s (1 k-point for the optics, 73 empty bands) and 7.7 min (109 empty bands) on 4 vCPUs (AMD EPYC).", "Together these used 39 vCPU-minutes."]}}